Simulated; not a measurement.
{"formula": "Rb3NaRu2O8", "space_group": "P-3m1", "property": "infrared spectrum", "method": {"name": "r²SCAN, from the harmonic vibrations at Γ and the Born charges, with those charges from Berry phases, and with the electronic permittivity in HSE06", "program": "dft", "known_error": "In our tests of r²SCAN on 200 measured infrared and Raman lines of 41 crystals, half of the frequencies were within 1.6% and nine in ten within 7%, soft ones worst, but no intensity was compared with a measurement; none of those tests was on a magnet."}, "notes": ["In our tests HSE06's electronic permittivity was 5% below the measured one in MnO, and 7 to 25% below PBEsol+U's in four oxides.", "By symmetry, the optical modes are 5A1g + 6Eg, seen in Raman spectra alone; 6A2u + 7Eu, seen in infrared spectra alone; and A1u + A2g, seen in neither.", "Only a few kinds of bond are examined in naming a mode's motion, so it may also stretch others.", "The magnetic order has less symmetry than the atoms, and the modes are averaged over its domains, so any splitting that it causes is left out.", "The lines are at their harmonic, transverse frequencies. Stability away from Γ wasn't calculated. Intensities are areas, averaged over directions and for a mole of the formula as it's written. A relative one has the largest as 100, and is null where symmetry forbids the line. Brackets give the direction of the field that is absorbed. Only the main shares of the kinetic energy are given.", "The remaining notes are on the crystal's structure and ground state.", "r²SCAN can choose the wrong magnetic order, or give one to a crystal that really has none."], "caution": "Some of these results are doubtful; see the notes after them.", "structure": {"cell": {"a": 6.053, "c": 7.913}, "sites": [["Rb", "1a", 0, 0, 0], ["Rb", "2d", "1/3", "2/3", 0.3469], ["Na", "1b", 0, 0, 0.5], ["Ru", "2d", "1/3", "2/3", 0.7821], ["O", "2d", "1/3", "2/3", 1.0025], ["O", "6i", 0.1771, 0.8229, 0.6935]], "relaxed_in": "r²SCAN", "starting_structure": "a calculated one from the Materials Project"}, "values": {"infrared_active_lines": 13, "strongest_line_cm-1": 771, "its_intensity_km_per_mol": 2053, "total_intensity_km_per_mol": 4807, "highest_polar_longitudinal_frequency_cm-1": 890, "lines": [{"frequency_cm-1": 28, "symmetry": "Eu (⊥ c)", "relative_intensity": 4, "raman_active": false, "kinetic_energy": "O 50%, Rb 47%"}, {"frequency_cm-1": 54, "symmetry": "Eg", "relative_intensity": null, "raman_active": true, "kinetic_energy": "Rb 39%, Ru 38%, O 23%", "motion": "shifts RuO₄ groups"}, {"frequency_cm-1": 77, "symmetry": "A1g", "relative_intensity": null, "raman_active": true, "kinetic_energy": "Rb 56%, Ru 33%"}, {"frequency_cm-1": 82, "symmetry": "Eu (⊥ c)", "relative_intensity": 0, "raman_active": false, "kinetic_energy": "Rb 63%, O 35%"}, {"frequency_cm-1": 86, "symmetry": "A2u (∥ c)", "relative_intensity": 0, "raman_active": false, "kinetic_energy": "Rb 93%"}, {"frequency_cm-1": 94, "symmetry": "Eg", "relative_intensity": null, "raman_active": true, "kinetic_energy": "O 90%", "motion": "turns RuO₄ groups"}, {"frequency_cm-1": 101, "symmetry": "Eu (⊥ c)", "relative_intensity": 7, "raman_active": false, "kinetic_energy": "Rb 46%, O 32%, Ru 21%"}, {"frequency_cm-1": 101, "symmetry": "Eg", "relative_intensity": null, "raman_active": true, "kinetic_energy": "Rb 59%, O 23%, Ru 18%"}, {"frequency_cm-1": 111, "symmetry": "A2g", "relative_intensity": null, "raman_active": false, "kinetic_energy": "O 100%", "motion": "turns RuO₄ groups"}, {"frequency_cm-1": 120, "symmetry": "A1u", "relative_intensity": null, "raman_active": false, "kinetic_energy": "O 100%", "motion": "turns RuO₄ groups"}, {"frequency_cm-1": 123, "symmetry": "A2u (∥ c)", "relative_intensity": 5, "raman_active": false, "kinetic_energy": "Rb 61%, Ru 17%, O 16%"}, {"frequency_cm-1": 129, "symmetry": "A1g", "relative_intensity": null, "raman_active": true, "kinetic_energy": "Rb 42%, Ru 35%, O 23%", "motion": "shifts RuO₄ groups"}, {"frequency_cm-1": 177, "symmetry": "Eu (⊥ c)", "relative_intensity": 17, "raman_active": false, "kinetic_energy": "Na 93%"}, {"frequency_cm-1": 186, "symmetry": "A2u (∥ c)", "relative_intensity": 6, "raman_active": false, "kinetic_energy": "Na 88%"}, {"frequency_cm-1": 223, "symmetry": "Eu (⊥ c)", "relative_intensity": 18, "raman_active": false, "kinetic_energy": "O 75%, Ru 23%", "motion": "bends RuO₄ groups"}, {"frequency_cm-1": 237, "symmetry": "Eg", "relative_intensity": null, "raman_active": true, "kinetic_energy": "O 83%, Ru 17%", "motion": "bends RuO₄ groups"}, {"frequency_cm-1": 256, "symmetry": "A2u (∥ c)", "relative_intensity": 14, "raman_active": false, "kinetic_energy": "O 75%, Ru 23%", "motion": "bends RuO₄ groups"}, {"frequency_cm-1": 259, "symmetry": "Eu (⊥ c)", "relative_intensity": 0, "raman_active": false, "kinetic_energy": "O 96%", "motion": "bends RuO₄ groups"}, {"frequency_cm-1": 267, "symmetry": "Eg", "relative_intensity": null, "raman_active": true, "kinetic_energy": "O 96%", "motion": "bends RuO₄ groups"}, {"frequency_cm-1": 287, "symmetry": "A1g", "relative_intensity": null, "raman_active": true, "kinetic_energy": "O 84%", "motion": "bends RuO₄ groups"}, {"frequency_cm-1": 761, "symmetry": "Eg", "relative_intensity": null, "raman_active": true, "kinetic_energy": "O 85%, Ru 15%", "motion": "stretches Ru–O antisymmetrically"}, {"frequency_cm-1": 771, "symmetry": "Eu (⊥ c)", "relative_intensity": 100, "raman_active": false, "kinetic_energy": "O 85%, Ru 15%", "motion": "stretches Ru–O antisymmetrically"}, {"frequency_cm-1": 813, "symmetry": "A2u (∥ c)", "relative_intensity": 47, "raman_active": false, "kinetic_energy": "O 87%", "motion": "stretches Ru–O"}, {"frequency_cm-1": 828, "symmetry": "A1g", "relative_intensity": null, "raman_active": true, "kinetic_energy": "O 84%, Ru 16%", "motion": "stretches Ru–O antisymmetrically"}, {"frequency_cm-1": 862, "symmetry": "A1g", "relative_intensity": null, "raman_active": true, "kinetic_energy": "O 98%", "motion": "stretches Ru–O"}, {"frequency_cm-1": 865, "symmetry": "A2u (∥ c)", "relative_intensity": 14, "raman_active": false, "kinetic_energy": "O 97%", "motion": "stretches Ru–O"}]}, "ground_state": {"method": "r²SCAN", "program": "dft", "energy_above_hull_meV_per_atom": 1, "magnetic_order": "antiferromagnetic"}, "notes_on_the_results": {"notes": ["The Born charges, as means over directions and each element's atoms, are 1.24 for Rb, 1.51 for Na, 3.11 for Ru and −1.43 for O. A line's dipole needn't follow from the mean Born charges, since their principal values run from −2.64 to −0.71 for O.", "The polar mode at 28 cm⁻¹ is so soft that a small error in the forces would move it far.", "The remaining notes are on the crystal's structure and ground state.", "Without a U, the gap in r²SCAN of a compound with moments on an open d shell can be several times too narrow.", "The ground state leaves out spin–orbit coupling, which is strong on Ru, and can change or remove the moments, and with them the order and any gap."]}, "run_times": {"this_property": ["r²SCAN finite-difference Γ-point phonons with their ground state, 2 runs (28 atoms, spin-polarised): 23 min (48 k-points) and 44 min (180 k-points) on 16 vCPUs (Intel Xeon).", "r²SCAN single point with Berry-phase polarisation, 27 runs (28 atoms, 120 k-points, spin-polarised): 33 s to 4.1 min each on 16 vCPUs (Intel Xeon), summing to 53 min.", "HSE06 single point (28 atoms, 18 k-points, spin-polarised): 63 s on 16 vCPUs (Intel Xeon).", "HSE06 DFPT permittivity and Born charges with their ground state (28 atoms, 18 k-points, further k-points of its own for the field's response, spin-polarised): 18 min on 32 vCPUs (Intel Xeon).", "Together these used 42 vCPU-hours."]}}